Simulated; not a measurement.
{"material": "Hf0.75Zr0.25O2 with uncompensated vacancies on 3.12% of the O sites, stress-free", "series": ["Hf0.75Zr0.25O2 with n uncompensated anion vacancies, in a cell of 32 formula units, stress-free: the number n changes", "Fluorite oxides with 2 uncompensated anion vacancies, in a cell of 32 formula units, stress-free: the host changes"], "method": "Plane-wave PAW DFT in our DFT code, with static nuclei, in a neutral periodic cell of 32 formula units, Hf24Zr8O62. Structures were searched with the learned potential PET-MAD, which also proposed the steps, and relaxed on r²SCAN+rVV10's forces at the k-point (¼, ¼, ¼). Values in r²SCAN, PBEsol and LDA are each relaxed again in that functional, on its own lattice, and HSE06's are single points on the r²SCAN+rVV10 structures. Energies, gaps and charges are taken on four k-points that include Γ, after a search for lower electronic states, which also tries spin in the main method, and in the others if the gap is narrow. A gap is between the last filled and the first empty level there, a defect's included. The smooth cutoff is centred at 570 eV, or 510 eV in HSE06. The cell's edges are free and its angles held, but for the monoclinic phase's own. The polar phase's long axis is a, its polar and spacer layers alternate along b, and its polar axis is c. Space groups are those of the pure oxides. Each phase was tested for a plateau by relaxing its atoms further, towards 0.001 eV/Å, and then its cell if they moved, and any fall of over 0.5 meV per formula unit was kept. The cations are in one fixed quasi-random arrangement. Coordinations are Hoppe's effective ones, with their weighted bond lengths. Uncompensated vacancies were put in one at a time, and r²SCAN+rVV10 tried each on every distinct site of each stress-free phase. The search for the tetragonal phase leans against forms in which Hf and Zr lose their eighth bond, and of two searches for a sevenfold phase, one that keeps it whole is preferred to one that half collapses. Two cells' levels are lined up by the mean electrostatic potential at their O atoms. There is no vibrational, surface or interface energy.", "known_errors": ["The checks against measurements give mean differences, for r²SCAN+rVV10 unless another method is named. Our marks were set beforehand. A value's is in brackets, and changes between compositions or stresses have to be within 50% of their size, with 80% going the right way.", "The polar phase's lattice constants, against measured ones of HfO2 with Ce, Y or Zr and of ZrO2: 0.6% off on 16 values (mark 1%). This met our marks.", "The HSE06 gap, against a film of Hf0.5Zr0.5O2: 6% too high on 1 value (mark 10%). This met our marks.", "The tetragonal phase's energy over the monoclinic's at 0 K, against the heats of that change in hot HfO2 and ZrO2: 28% too high on 2 values (mark 30%); the change is 98% off. This missed our marks.", "Whether the dopants with which one lab found a high remanent polarisation (Y, La, Sr, Ba, Nd, Sm and Er) favour polar over monoclinic HfO2, at 6.25%, more than those with a low one (Al, Ga, In, Mg, Co and Ni): 42 of 42 pairs go the right way. This met our marks. The order within either group wasn't tested.", "Which way HfO2's phases move with more Y, Sr, Ba, Mg or Ce, against experiment: 5 of 6 go the right way. This met our marks. The wrong one is Mg's.", "Other dopants weren't checked, nor the effects of vacancies or strain.", "VASP's r²SCAN+rVV10 differs by 6% on 23 energies (of 36 meV per formula unit on average).", "In undoped crystals, on 33 energies (of 47 meV per formula unit on average), the differences from the RPA are 6% for r²SCAN+rVV10, 33% for r²SCAN, 13% for PBEsol, 35% for LDA and 50% for HSE06.", "A doped cell's stress-free phases are searched twice, the second time harder. So a lower form may remain.", "Another quasi-random arrangement of the dopants changed 84 energies between phases by 24% on average, and 28 meV per formula unit at most."], "doubts": ["Some of these results are doubtful; see the notes after them."], "energy_over_the_polar_phase_meV_per_formula_unit": {"monoclinic (P2₁/c)": {"r²SCAN+rVV10": -33.2, "r²SCAN": -49.4, "PBEsol": -47.0, "LDA": -36.1, "HSE06": -57.2, "methods_agree_on_the_sign": "yes"}, "antipolar orthorhombic (Pbca)": {"r²SCAN+rVV10": -19.5, "r²SCAN": -15.8, "PBEsol": -17.7, "LDA": -19.6, "HSE06": -13.8, "methods_agree_on_the_sign": "yes"}, "tetragonal (P4₂/nmc)": {"r²SCAN+rVV10": 57.9, "r²SCAN": 60.4, "PBEsol": 56.3, "LDA": 46.6, "HSE06": 56.9, "methods_agree_on_the_sign": "yes"}, "non-polar orthorhombic (Pbcn)": {"r²SCAN+rVV10": 104.5, "r²SCAN": 65.4, "PBEsol": 103.1, "HSE06": 45.0, "methods_agree_on_the_sign": "yes among these, but there is no value in LDA"}}, "lowest_of_these": {"r²SCAN+rVV10": "monoclinic", "r²SCAN": "monoclinic", "PBEsol": "monoclinic", "LDA": "monoclinic", "HSE06": "monoclinic"}, "changes": {"from": "Hf0.75Zr0.25O2, stress-free", "the monoclinic (P2₁/c) phase's energy over the polar phase's, in meV per formula unit": {"r²SCAN+rVV10": 8.3, "r²SCAN": 9.3, "PBEsol": 11.6, "LDA": 10.7, "HSE06": 10.3, "methods_agree_on_the_sign": "yes"}, "the antipolar orthorhombic (Pbca) phase's energy over the polar phase's, in meV per formula unit": {"r²SCAN+rVV10": -1.2, "r²SCAN": -1.3, "PBEsol": -2.3, "LDA": -2.3, "HSE06": -1.8, "methods_agree_on_the_sign": "too close to tell"}, "the tetragonal (P4₂/nmc) phase's energy over the polar phase's, in meV per formula unit": {"r²SCAN+rVV10": -9.6, "r²SCAN": -9.0, "PBEsol": -6.5, "LDA": -7.1, "HSE06": -8.7, "methods_agree_on_the_sign": "yes"}, "the non-polar orthorhombic (Pbcn) phase's energy over the polar phase's, in meV per formula unit": {"r²SCAN+rVV10": 27.2, "r²SCAN": 31.8, "PBEsol": 28.9, "HSE06": 37.6, "methods_agree_on_the_sign": "yes among these, but there is no value in LDA"}, "the polar phase's gap, in eV": {"r²SCAN+rVV10": -3.09, "r²SCAN": -3.09, "PBEsol": -2.86, "LDA": -2.91, "HSE06": -3.6, "methods_agree_on_the_sign": "yes"}, "the polar phase's last filled and first empty levels, in eV": {"HSE06": [3.19, -0.42]}}, "phases": {"polar orthorhombic (Pca2₁)": {"search": "The last vacancy had 63 distinct sites, and r²SCAN+rVV10 refined 6.", "r²SCAN+rVV10": {"a_b_c_A": [5.24, 5.029, 5.035], "volume_per_cation_site_A3": 33.17, "by_element": {"Hf": {"coordination": 6.7, "bond_A": 2.129, "bader_charge_e": 2.69}, "Zr": {"coordination": 6.2, "bond_A": 2.142, "bader_charge_e": 2.49}, "O": {"coordination": 3.4, "bond_A": 2.131, "bader_charge_e": -1.36}}, "mean_anion_shifts_from_fluorite_A": {"tetragonal_along_a": 0.364, "polar_along_c": 0.3, "antipolar_along_c": 0.298}, "rms_shift_from_the_pure_phase_A": 0.04}, "r²SCAN": {"a_b_c_A": [5.255, 5.041, 5.052]}, "PBEsol": {"a_b_c_A": [5.234, 5.026, 5.03]}, "LDA": {"a_b_c_A": [5.19, 4.987, 4.985]}, "gap_eV": {"r²SCAN+rVV10": 1.59, "r²SCAN": 1.58, "PBEsol": 1.26, "LDA": 1.23, "HSE06": 2.22}, "lowest_sites_found": [{"what": "anion vacancy", "bonded_sites": ["Hf", "Hf", "Zr", "Zr"], "nearest_vacancy_A": 5.6}, {"what": "anion vacancy", "bonded_sites": ["Hf", "Zr", "Zr", "Zr"], "nearest_vacancy_A": 5.6}]}, "monoclinic (P2₁/c)": {"search": "The last vacancy had 63 distinct sites, and r²SCAN+rVV10 refined 6.", "r²SCAN+rVV10": {"a_b_c_A": [5.245, 5.091, 5.199], "angles_deg": [90.0, 90.0, 99.0], "volume_per_cation_site_A3": 34.28, "by_element": {"Hf": {"coordination": 6.7, "bond_A": 2.127, "bader_charge_e": 2.71}, "Zr": {"coordination": 6.0, "bond_A": 2.135, "bader_charge_e": 2.39}, "O": {"coordination": 3.4, "bond_A": 2.129, "bader_charge_e": -1.36}}}, "r²SCAN": {"a_b_c_A": [5.287, 5.118, 5.194], "angles_deg": [90.0, 90.0, 99.3]}, "PBEsol": {"a_b_c_A": [5.256, 5.096, 5.189], "angles_deg": [90.0, 90.0, 99.4]}, "LDA": {"a_b_c_A": [5.198, 5.048, 5.156], "angles_deg": [90.0, 90.0, 99.3]}, "gap_eV": {"r²SCAN+rVV10": 1.29, "r²SCAN": 1.25, "PBEsol": 0.92, "LDA": 0.87, "HSE06": 1.86}, "last_filled_and_first_empty_levels'_shifts_from_the_polar_phase_eV": {"HSE06": [0.42, 0.06]}, "lowest_sites_found": [{"what": "anion vacancy", "bonded_sites": ["Zr", "Zr", "Zr"], "nearest_vacancy_A": 2.5}, {"what": "anion vacancy", "bonded_sites": ["Hf", "Zr", "Zr", "Zr"], "nearest_vacancy_A": 2.5}]}, "antipolar orthorhombic (Pbca)": {"search": "The last vacancy had 63 distinct sites, and r²SCAN+rVV10 refined 6.", "r²SCAN+rVV10": {"a_b_c_A": [5.228, 5.002, 5.038], "volume_per_cation_site_A3": 32.94, "by_element": {"Hf": {"coordination": 6.7, "bond_A": 2.132, "bader_charge_e": 2.7}, "Zr": {"coordination": 6.2, "bond_A": 2.141, "bader_charge_e": 2.46}, "O": {"coordination": 3.4, "bond_A": 2.132, "bader_charge_e": -1.36}}}, "r²SCAN": {"a_b_c_A": [5.238, 5.017, 5.054]}, "PBEsol": {"a_b_c_A": [5.224, 4.999, 5.033]}, "LDA": {"a_b_c_A": [5.185, 4.959, 4.988]}, "gap_eV": {"r²SCAN+rVV10": 1.83, "r²SCAN": 1.81, "PBEsol": 1.46, "LDA": 1.42, "HSE06": 2.48}, "last_filled_and_first_empty_levels'_shifts_from_the_polar_phase_eV": {"HSE06": [-0.12, 0.14]}, "lowest_sites_found": [{"what": "anion vacancy", "bonded_sites": ["Hf", "Zr", "Zr", "Zr"], "nearest_vacancy_A": 3.6}, {"what": "anion vacancy", "bonded_sites": ["Hf", "Hf", "Zr", "Zr"], "nearest_vacancy_A": 3.6}]}, "tetragonal (P4₂/nmc)": {"search": "The last vacancy had 63 distinct sites, and r²SCAN+rVV10 refined 6.", "r²SCAN+rVV10": {"a_b_c_A": [5.17, 5.048, 5.054], "volume_per_cation_site_A3": 32.97, "by_element": {"Hf": {"coordination": 6.6, "bond_A": 2.137, "bader_charge_e": 2.73}, "Zr": {"coordination": 6.2, "bond_A": 2.16, "bader_charge_e": 2.41}, "O": {"coordination": 3.3, "bond_A": 2.142, "bader_charge_e": -1.37}}, "rms_shift_from_the_pure_phase_A": 0.05, "share_of_Hf_and_Zr_with_eight_bonds_of_those_that_vacancies_allow": 1}, "r²SCAN": {"a_b_c_A": [5.197, 5.06, 5.066]}, "PBEsol": {"a_b_c_A": [5.157, 5.044, 5.05]}, "LDA": {"a_b_c_A": [5.094, 5.003, 5.01]}, "gap_eV": {"r²SCAN+rVV10": 1.18, "r²SCAN": 1.21, "PBEsol": 0.92, "LDA": 0.84, "HSE06": 1.74}, "last_filled_and_first_empty_levels'_shifts_from_the_polar_phase_eV": {"HSE06": [0.41, -0.07]}, "lowest_sites_found": [{"what": "anion vacancy", "bonded_sites": ["Hf", "Zr", "Zr", "Zr"], "nearest_vacancy_A": 2.6}, {"what": "anion vacancy", "bonded_sites": ["Hf", "Zr", "Zr", "Zr"], "nearest_vacancy_A": 2.6}]}, "non-polar orthorhombic (Pbcn)": {"search": "The last vacancy had 63 distinct sites, and r²SCAN+rVV10 refined 6.", "r²SCAN+rVV10": {"a_b_c_A": [5.621, 4.964, 5.164], "volume_per_cation_site_A3": 36.02, "by_element": {"Hf": {"coordination": 5.7, "bond_A": 2.08, "bader_charge_e": 2.69}, "Zr": {"coordination": 5.3, "bond_A": 2.096, "bader_charge_e": 2.52}, "O": {"coordination": 2.9, "bond_A": 2.084, "bader_charge_e": -1.37}}}, "r²SCAN": {"a_b_c_A": [5.694, 4.944, 5.202]}, "PBEsol": {"a_b_c_A": [5.637, 4.956, 5.165]}, "gap_eV": {"r²SCAN+rVV10": 1.25, "r²SCAN": 1.21, "PBEsol": 0.94, "HSE06": 1.8}, "last_filled_and_first_empty_levels'_shifts_from_the_polar_phase_eV": {"HSE06": [0.28, -0.14]}, "lowest_sites_found": [{"what": "anion vacancy", "bonded_sites": ["Hf", "Hf", "Zr"], "nearest_vacancy_A": 2.9}, {"what": "anion vacancy", "bonded_sites": ["Zr", "Zr", "Zr"], "nearest_vacancy_A": 2.9}]}}, "r²SCAN+rVV10_structure_of_the_polar_phase": {"cell_A": [[10.48, 0.0, 0.0], [0.0, 10.057, 0.0], [0.0, 0.0, 10.071]], "fractional_positions": {"Hf": "0.0165 0.0085 0.9981; 0.0140 0.0106 0.4969; 0.9832 0.2417 0.7489; 0.0168 0.5088 0.4989; 0.9809 0.7432 0.2525; 0.2329 0.0096 0.7473; 0.2679 0.2395 0.9993; 0.2690 0.2459 0.5024; 0.2337 0.5089 0.7513; 0.2664 0.7414 0.4987; 0.5164 0.0080 0.9996; 0.4829 0.2409 0.2494; 0.4853 0.2414 0.7512; 0.5169 0.5082 0.9995; 0.5162 0.5103 0.5009; 0.4839 0.7399 0.2496; 0.4830 0.7414 0.7517; 0.7326 0.0092 0.2504; 0.7340 0.0090 0.7501; 0.7668 0.2398 0.9999; 0.7661 0.2414 0.5012; 0.7338 0.5094 0.7505; 0.7663 0.7418 0.0004; 0.7654 0.7406 0.5006", "Zr": "0.9870 0.2389 0.2507; 0.0168 0.5069 0.0011; 0.9833 0.7429 0.7496; 0.2331 0.0068 0.2521; 0.2362 0.5091 0.2447; 0.2632 0.7403 0.0015; 0.5151 0.0085 0.5009; 0.7345 0.5070 0.2502", "O": "0.1327 0.1458 0.1303; 0.1312 0.1469 0.6170; 0.1180 0.1457 0.8734; 0.0651 0.4146 0.1841; 0.1807 0.4079 0.4318; 0.0649 0.4129 0.6836; 0.1860 0.4085 0.9305; 0.1186 0.6465 0.3690; 0.1333 0.6451 0.6241; 0.1172 0.6467 0.8816; 0.0677 0.9028 0.1736; 0.1823 0.9142 0.4355; 0.0651 0.9137 0.6837; 0.1853 0.9133 0.9303; 0.3837 0.1026 0.1245; 0.3611 0.1104 0.3753; 0.3828 0.1071 0.6262; 0.3679 0.1038 0.8743; 0.3160 0.3358 0.1796; 0.4355 0.3411 0.4313; 0.3163 0.3405 0.6836; 0.4353 0.3374 0.9327; 0.3842 0.6037 0.1245; 0.3685 0.6054 0.3766; 0.3822 0.6062 0.6254; 0.3675 0.6036 0.8750; 0.3109 0.8306 0.1879; 0.4327 0.8405 0.4303; 0.3161 0.8402 0.6809; 0.4355 0.8373 0.9345; 0.6328 0.1448 0.1254; 0.6160 0.1455 0.3755; 0.6332 0.1461 0.6263; 0.6180 0.1450 0.8755; 0.5646 0.4105 0.1819; 0.6846 0.4116 0.4341; 0.5650 0.4121 0.6832; 0.6852 0.4105 0.9328; 0.6337 0.6443 0.1249; 0.6169 0.6462 0.3761; 0.6323 0.6461 0.6261; 0.6169 0.6449 0.8756; 0.5639 0.9110 0.1828; 0.6846 0.9112 0.4327; 0.5653 0.9115 0.6839; 0.6847 0.9111 0.9324; 0.8830 0.1024 0.1251; 0.8671 0.1046 0.3757; 0.8817 0.1052 0.6254; 0.8676 0.1037 0.8746; 0.8152 0.3375 0.1820; 0.9358 0.3367 0.4357; 0.8150 0.3388 0.6836; 0.9355 0.3343 0.9328; 0.8880 0.6096 0.1253; 0.8675 0.6037 0.3765; 0.8820 0.6040 0.6248; 0.8653 0.6056 0.8754; 0.8132 0.8393 0.1836; 0.9339 0.8379 0.4333; 0.8146 0.8390 0.6814; 0.9328 0.8406 0.9316"}}, "notes_on_the_results": {"doubts": ["In LDA, the Pbcn phase relaxed to a structure nearer to the polar phase. It ended 0.05 Å rms from the pure polar phase, with 0 atoms over 0.7 Å from its sites, and 5% of the way to the antipolar phase."]}, "run_times": ["one phase's search with PET-MAD, and its r²SCAN+rVV10 relaxations in our DFT code, 5 runs (96 atoms): 64 to 107 s each on 4 vCPUs (AMD EPYC).", "r²SCAN+rVV10 single points in our DFT code with a vacancy on each distinct site, and relaxations with steps from PET-MAD, 3 runs (95 atoms): 2,619 to 3,054 s each on 4 vCPUs (AMD EPYC).", "r²SCAN+rVV10 single points in our DFT code with a vacancy on each distinct site, and relaxations with steps from PET-MAD, 7 runs (94 to 95 atoms): 1,526 to 2,237 s each on 8 vCPUs (AMD EPYC).", "tighter r²SCAN+rVV10 relaxations of the phases in our DFT code, 5 runs (94 atoms): 86 to 196 s each on 8 vCPUs (Intel Xeon).", "r²SCAN+rVV10 single points in our DFT code, with a search for lower electronic states and Bader charges (94 atoms): 2,713 s on 16 vCPUs (Intel Xeon).", "the phases, bands and saddle relaxed again in r²SCAN, in our DFT code, with steps from PET-MAD (94 atoms): 18,342 s on 8 vCPUs (AMD EPYC).", "tighter r²SCAN relaxations of the phases in our DFT code (94 atoms): 273 s on 8 vCPUs (AMD EPYC).", "r²SCAN single points in our DFT code, with a search for lower electronic states (94 atoms): 381 s on 16 vCPUs (AMD EPYC).", "the phases, bands and saddle relaxed again in PBEsol, in our DFT code, with steps from PET-MAD (94 atoms): 8,896 s on 8 vCPUs (AMD EPYC).", "tighter PBEsol relaxations of the phases in our DFT code (94 atoms): 407 s on 8 vCPUs (Intel Xeon).", "PBEsol single points in our DFT code, with a search for lower electronic states (94 atoms): 596 s on 16 vCPUs (AMD EPYC).", "the phases, bands and saddle relaxed again in LDA, in our DFT code, with steps from PET-MAD (94 atoms): 10,461 s on 8 vCPUs (AMD EPYC).", "tighter LDA relaxations of the phases in our DFT code (94 atoms): 178 s on 8 vCPUs (AMD EPYC).", "LDA single points in our DFT code, with a search for lower electronic states (94 atoms): 426 s on 16 vCPUs (AMD EPYC).", "HSE06 single points in our DFT code, with a search for lower electronic states (94 atoms): 225 s on one H200."]}